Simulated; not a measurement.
{"formula": "LuCu3Fe4O12", "space_group": "Im-3", "property": "lattice thermal conductivity", "of": {"temperature_K": 300}, "method": {"name": "harmonic phonons by finite displacements in r²SCAN+U", "program": "Our DFT code for the forces and phonopy 4.13 for the interpolation, with our own scripts for the force constants and sums", "known_error": "In our tests of r²SCAN, 11 of 136 crystals with a measured structure had an imaginary mode, and in 7 crystals whose lowest mode was at 20i to 73i cm⁻¹, VASP's lay within 9 cm⁻¹ of it."}, "notes": ["The remaining notes are on the crystal's structure and ground state.", "The measured crystal that matches it was made under high pressure, and may be only metastable at normal pressure.", "r²SCAN binds monovalent Cu in oxides too weakly against divalent Cu and the metal, by about 0.1 eV for each Cu atom in our test against measurement. So it makes Cu₂O unstable against CuO and Cu, though the real one is stable.", "In our tests on oxides, the gap in r²SCAN with a U missed measured ones by 0.5 eV on average, and was about as often too wide as too narrow.", "r²SCAN+U can choose the wrong magnetic order, or give one to a crystal that really has none."], "structure": {"cell": {"a": 7.351}, "sites": [["Lu", "2a", 0, 0, 0], ["Cu", "6b", 0, 0.5, 0.5], ["Fe", "8c", 0.25, 0.25, 0.25], ["O", "24g", 0, 0.1642, 0.3074]], "relaxed_in": "r²SCAN+U (U = 2.5 eV on Fe)", "starting_structure": "a measured one from the Crystallography Open Database"}, "values": {"conductivity_W_per_m_K": null}, "ground_state": {"method": "r²SCAN+U", "program": "our DFT code", "energy_above_hull_meV_per_atom": 43, "magnetic_order": "antiferromagnetic"}, "notes_on_the_results": {"notes": ["No conductivity was calculated, since the Boltzmann equation needs every phonon to be real.", "There are imaginary modes at 1 of the 3 wavevectors that were calculated. The lowest calculated mode is 17i cm⁻¹ at Γ. It has 66% of its kinetic energy on Lu, 13% on O, 11% on Fe and 10% on Cu. Lu moves furthest. So the crystal would probably distort at 0 K, unless zero-point motion prevents it. Heat can make such a structure stable, which harmonic phonons can't show."]}, "run_times": {"this_property": ["Our DFT code, r²SCAN+U single point, 30 runs (spin-polarised): from 22 s (40 atoms, 108 k-points) to 5.8 min (80 atoms, 54 k-points) on 16 vCPUs, summing to 1.9 h.", "Our DFT code, PBEsol+U single point (40 atoms, 3×3×3 k-mesh, spin-polarised): 17 s on 4 vCPUs (AMD EPYC).", "Our DFT code, PBEsol+U single point, 2 runs (40 atoms, spin-polarised): 12 s (5×5×5 k-mesh) and 15 s (128 k-points) on 16 vCPUs (AMD EPYC).", "Our DFT code, PBEsol+U relaxation (40 atoms, 54 k-points, spin-polarised, 5 steps): 19 s on 16 vCPUs (AMD EPYC).", "Our DFT code, PBEsol+U single point with band energies, 2 runs (40 atoms, 5×5×5 k-mesh, spin-polarised): 21 s (bands at 19 k-points) and 31 s (bands at 37 k-points) on 16 vCPUs (AMD EPYC).", "Our DFT code, PBEsol+U DFPT permittivity and Born charges with their ground state (40 atoms, 5×5×5 k-mesh, further k-points of its own for the field's response, spin-polarised): 4.3 min on 16 vCPUs (AMD EPYC).", "phonopy, phonon spectrum and thermal properties from given force constants (20 atoms): 4 s on 4 vCPUs (AMD EPYC).", "phonopy, phonon density of states from given force constants (20 atoms): 3 s on 4 vCPUs (AMD EPYC).", "Together these used 32 vCPU-hours."]}}